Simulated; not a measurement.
{"formula": "LiTl2LaBr6", "space_group": "P2_1/c", "property": "electric field gradients and quadrupole couplings", "method": {"name": "r²SCAN+rVV10", "program": "dft", "known_error": "In our tests on 74 crystals, 83 quadrupole couplings of various elements lay typically 10% from the measured ones, and within 25% four times in five, though small ones can be far off."}, "notes": ["The gradients are for atoms at rest. Vzz is the tensor's principal value of largest size. A coupling is the size of eQVzz/h, for the isotope's tabulated quadrupole moment Q (Stone, IAEA, INDC(NDS)-0833, 2021). A site's number counts its element's sites in the structure's order.", "Spin–orbit coupling is left out, which can move the gradients at and beside Tl. In our tests it moved some heavy elements' by next to nothing, and Bi's in Bi₂Se₃ by over half.", "We haven't compared a gradient at Tl with measurement, so the known error doesn't cover it.", "The remaining notes are on the crystal's structure and ground state.", "Without spin–orbit coupling, the gap in r²SCAN+rVV10 of a halide of Tl or Pb is typically about 10% too narrow.", "With spin–orbit coupling a gap in r²SCAN+rVV10 is usually too narrow, so it needn't be nearer the real one than the gap without."], "caution": "Some of these results are doubtful; see the notes after them.", "values": {"sites": {"Li": {"Vzz_1e21_V_per_m2": -0.015, "asymmetry": 0.88, "isotope": "7Li", "quadrupole_coupling_size_MHz": 0.014, "highest_NQR_line_MHz": 0.008}, "Tl": {"Vzz_1e21_V_per_m2": -3.97, "asymmetry": 0.21}, "La": {"Vzz_1e21_V_per_m2": -1.44, "asymmetry": 0.88, "isotope": "139La", "quadrupole_coupling_size_MHz": 7.16, "highest_NQR_line_MHz": 1.41}, "Br1": {"Vzz_1e21_V_per_m2": 4.41, "asymmetry": 0.3, "Vzz_axis": "towards a neighbouring Li", "isotope": "79Br", "quadrupole_coupling_size_MHz": 32.9, "highest_NQR_line_MHz": 16.7}, "Br2": {"Vzz_1e21_V_per_m2": 5.42, "asymmetry": 0.35, "Vzz_axis": "towards a neighbouring La", "isotope": "79Br", "quadrupole_coupling_size_MHz": 40.4, "highest_NQR_line_MHz": 20.6}, "Br3": {"Vzz_1e21_V_per_m2": -5.38, "asymmetry": 0.51, "Vzz_axis": "at 81° to its shortest bond (to Li)", "isotope": "79Br", "quadrupole_coupling_size_MHz": 40.2, "highest_NQR_line_MHz": 20.9}}}, "structure": {"cell": {"a": 7.419, "b": 7.957, "c": 13.065, "beta": 123.97}, "sites": [["Li", "2a", 0, 0, 0], ["Tl", "4e", 0.218, 0.0833, 0.7472], ["La", "2d", 0.5, 0, 0.5], ["Br", "4e", 0.128, 0.1997, 0.4516], ["Br", "4e", 0.259, 0.6858, 0.4524], ["Br", "4e", 0.3402, 0.0171, 0.2388]], "relaxed_in": "r²SCAN+rVV10", "starting_structure": "a calculated one from the Alexandria database"}, "ground_state": {"method": "r²SCAN+rVV10", "program": "dft", "energy_above_hull_meV_per_atom": 53, "magnetic_order": "none"}, "notes_on_the_results": {"notes": ["By Löwdin's projections, Br1's p orbital along the axis of Vzz holds 1.79 electrons, and the two across it 1.82 each on average; Br2's p orbital along the axis of Vzz holds 1.77 electrons, and the two across it 1.83 each on average; Br3's p orbital along the axis of Vzz holds 1.85 electrons, and the two across it 1.79 each on average. These counts move charge from anions to cations, so they compare only between sites with like neighbours, and to about 0.03 electron. In our tests an imbalance of under 0.2 electron followed the gradient poorly.", "Where the asymmetry is near 1, Vzz's sign and axis say little."]}, "run_times": {"this_property": ["r²SCAN+rVV10 single point with electric field gradients (20 atoms, 72 k-points): 19 s on 16 vCPUs (Intel Xeon).", "r²SCAN+rVV10 single point (20 atoms, 72 k-points): 22 s on 16 vCPUs (Intel Xeon).", "Together these used 11 vCPU-minutes."]}}